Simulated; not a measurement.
{"formula": "Ni9AlGe2", "space_group": "P4/mmm", "property": "Bader charges", "method": {"name": "r²SCAN, with Bader's analysis of the density", "program": "our DFT code", "known_error": "In our tests on over 100 crystals, our DFT code's and VASP's mean charges of an element differed by 0.01 e in the median, and by about 0.3 e at most, in perchlorates, where our DFT code's match a calculation with all the electrons."}, "notes": ["Sites are numbered by element in the order of the structure's list, and are given only where an element's atoms differ by 0.05 e or more.", "A Bader charge is not an oxidation state: in a salt it's usually smaller, and in an alloy it also counts how the atoms share the space.", "Our own script averages the atoms' charges, and gives any maximum of the density on a bond between two like atoms of a non-metal or metalloid to those atoms.", "Electrons between the atoms, as in an electride, count as an atom's unless the density has a maximum there."], "caution": "The crystal's structure or ground state is in some doubt; see the notes after the results.", "values": {"mean_charges_e": {"Ni": -0.28, "Al": 2.05, "Ge": 0.22}, "charges_of_unlike_sites_e": {"Ni1": -0.64, "Ni2": -0.07, "Ni3": -0.09, "Ni4": -0.38}, "mean_basin_volumes_Å3": {"Ni": 11.4, "Al": 5.0, "Ge": 12.3}}, "structure": {"cell": {"a": 3.529, "c": 10.603}, "sites": [["Ni", "1a", 0, 0, 0], ["Ni", "2e", 0, 0.5, 0.5], ["Ni", "2g", 0, 0, 0.3341], ["Ni", "4i", 0, 0.5, 0.1664], ["Al", "1c", 0.5, 0.5, 0], ["Ge", "2h", 0.5, 0.5, 0.3319]], "relaxed_in": "r²SCAN", "starting_structure": "a calculated one from the Alexandria database"}, "ground_state": {"method": "r²SCAN", "program": "our DFT code", "energy_above_hull_meV_per_atom": 0, "magnetic_order": "ferromagnetic", "kind_of_order_is_decided_in_this_method": false}, "notes_on_the_results": {"notes": ["The remaining notes are on the crystal's structure and ground state.", "The magnetic order is undecided, since the lowest states are too close to rank with confidence. DFT often gives a metal weak moments that the real one lacks, so this one's may not be real."]}, "run_times": {"this_property": ["Our DFT code, r²SCAN single point with Bader charges (12 atoms, 784 k-points, spin-polarised): 46 s on 16 vCPUs (AMD EPYC)."]}}